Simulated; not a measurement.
{"formula": "B6O", "space_group": "R-3m", "property": "point defect", "of": {"defect": "C on O's site"}, "method": {"name": "HSE06 supercell at one k-point, with the atoms held where r²SCAN left them after a search in PBEsol, and corrected for its size", "program": "VASP 6.6.1, with our DFT code for the band gap and the permittivities, and pydefect 0.10.1 for the correction", "known_error": "Only two deep acceptors' levels were checked, which were 0.06 and 0.13 eV deeper than measured."}, "notes": ["Charges from 0 to −2 were calculated, in a supercell of 112 atoms whose images lie 10.3 Å apart. There, at one mean-value k-point, away from Γ, VASP relaxed eight defect structures with PBEsol, and then, with r²SCAN, the best at each charge that the defect held. A relaxation stops, often at its first step in the second functional, once it is predicted to gain under 4 meV more in the first or 8 meV in the second, and that gain is counted. One that runs out of steps may have up to 50 meV left. The size correction (after Kumagai and Oba) uses a static permittivity of 6.2 to 6.3 by axis.", "Only the nearest neighbours are listed, so longer bonds may be left out.", "The remaining notes are on the crystal's structure and ground state.", "The gap in r²SCAN is typically 20 to 30% too narrow, by our tests."], "caution": "Some of these results are doubtful; see the notes after them.", "values": {"host_band_gap_eV": 2.81, "stable_charges": [0, -1], "further_charges_may_be_stable": true, "transition_levels": [{"charges": "0/-1", "above_valence_band_eV": 2.13, "below_conduction_band_eV": 0.68}]}, "structure": {"cell": {"a": 5.372, "c": 12.28}, "sites": [["B", "18h", 0.1105, 0.8895, 0.3875], ["B", "18h", 0.1581, 0.8419, 0.1404], ["O", "6c", 0, 0, 0.1218]], "relaxed_in": "r²SCAN", "starting_structure": "a measured one from the Crystallography Open Database"}, "ground_state": {"method": "r²SCAN", "program": "our DFT code", "energy_above_hull_meV_per_atom": 0, "magnetic_order": "none"}, "notes_on_the_results": {"notes": ["VASP then ran HSE06 on two of the defect's structures and on the perfect cell, with the atoms held. Those are the states that were stable in r²SCAN or might become so, and the hybrid hasn't tested any other charge. The valence-band top is the perfect cell's highest level, moved by r²SCAN's step from its k-point to the true top, and the gap of 2.8 eV is HSE06's by our DFT code.", "As the Fermi level rises through the gap, the defect's charge goes from 0 to −1. (0/−1) lies 2.13 eV above the valence-band top and 0.68 eV below the conduction-band bottom. No positive state was found to be stable in the gap.", "Counting from the valence-band top, the study from r²SCAN's energies, in the same gap, has (0/−1) at 2.12 eV.", "At a charge of −1, with one unpaired electron and 57% of the atoms' spin on one C, it has 3 B at 1.51 Å, where O had 3 B at 1.49 Å. At a charge of 0, it has 3 B at 1.51 Å, where O had 3 B at 1.49 Å.", "No run was made at a positive charge, since the search stops where PBEsol shows no level of the defect's own for more holes, so such a state isn't ruled out.", "HSE06 often makes so wide a gap too narrow, by a few tenths of an eV or, in the widest, by over 2 eV, so levels may lie further from one edge or both than is given, and one just inside the true gap may be missed."]}, "run_times": {"this_property": ["Our DFT code, r²SCAN single point (14 atoms, 108 k-points): 3 s on 4 vCPUs (AMD EPYC 9R45).", "Our DFT code, HSE06 single point with band energies (14 atoms, 108 k-points, bands at 2 k-points): 18 s on 16 vCPUs (AMD EPYC).", "Our DFT code, r²SCAN single point with band energies (14 atoms, 6×6×6 k-mesh, bands at 4 k-points): 3 s on 4 vCPUs (AMD EPYC 9R45).", "Our DFT code, r²SCAN DFPT Γ-point phonons, permittivity and Born charges with their ground state (14 atoms, 175 k-points, further k-points of its own for the field's response): 12 s on 16 vCPUs (AMD EPYC).", "pydefect, finite-size charge corrections, 8 runs: 2 to 5 s each on 4 vCPUs (AMD EPYC), summing to 22 s.", "Its runs, timed or not, include those on the perfect crystal, and the semilocal search for the defect's structures."]}}